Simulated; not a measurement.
{"formula": "Sn2GeTe3", "space_group": "P-3m1", "property": "Mössbauer parameters", "of": {"nucleus": "119Sn"}, "method": {"name": "r²SCAN+rVV10", "program": "dft", "known_error": "In our tests its isomer shifts missed 27 measured ones by 0.12 mm/s on average, and its splittings were typically a quarter off, and too large for tin(II)."}, "notes": ["The parameters are for atoms at rest. Velocities are for the γ ray of 23.87 keV. The splitting has the sign of eQVzz, for the excited level's tabulated quadrupole moment Q of −132 mb (Stone, IAEA, INDC(NDS)-0833, 2021).", "The isomer shift is against CaSnO₃ or SnO₂, from the density at the nucleus by a straight line that is fitted to the measured shifts of 27 sites. How well it ranks similar crystals hasn't been tested.", "Spin–orbit coupling is left out, which can move the gradients at and beside Sn and Te. In our tests it moved some heavy elements' by next to nothing, and Bi's in Bi₂Se₃ by over half.", "The remaining notes are on the crystal's structure and ground state.", "The ground state's two gaps alone don't show whether spin–orbit coupling has inverted the bands."], "caution": "The crystal's structure or ground state is in some doubt; see the notes after the results.", "structure": {"cell": {"a": 4.376, "c": 10.744}, "sites": [["Sn", "2d", "1/3", "2/3", 0.3258], ["Ge", "1a", 0, 0, 0], ["Te", "1b", 0, 0, 0.5], ["Te", "2d", "1/3", "2/3", 0.8475]], "relaxed_in": "r²SCAN+rVV10", "starting_structure": "a calculated one from the Materials Project"}, "values": {"sites": {"Sn": {"isomer_shift_mm_per_s": 3.44, "quadrupole_splitting_mm_per_s": 0.05, "Vzz_1e21_V_per_m2": -0.63, "asymmetry": 0, "Vzz_axis": "along c"}}}, "ground_state": {"method": "r²SCAN+rVV10", "program": "dft", "energy_above_hull_meV_per_atom": 21, "magnetic_order": "none"}, "notes_on_the_results": {"notes": ["By Löwdin's projections, Sn's valence shell holds 1.86 s and 1.99 p electrons, of which the p orbital along the axis of Vzz holds 0.67 electrons, and the two across it 0.66 each on average. These counts move charge from anions to cations, so they compare only between sites with like neighbours, and to about 0.03 electron. In our tests an imbalance of under 0.2 electron followed the gradient poorly. In a few test crystals an s electron was worth about +3.6 mm/s of shift, and a p electron −0.4.", "The remaining notes are on the crystal's structure and ground state.", "Learned potentials relaxed some other structures of this formula and put them higher, and DFT didn't calculate them, so one may still be lower.", "In r²SCAN+rVV10, a gap as narrow as this crystal's is often half the real one, or less."]}, "run_times": {"this_property": ["r²SCAN+rVV10 single point with electric field gradients (6 atoms, 243 k-points): 10 s on 4 vCPUs (AMD EPYC).", "r²SCAN+rVV10 single point (6 atoms, 243 k-points): 12 s on 4 vCPUs (AMD EPYC).", "Together these used 88 vCPU-seconds."]}}